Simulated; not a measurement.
{"formula": "KIO3", "space_group": "R3c", "property": "surface energy and band edges", "of": {"face": "(1 1 -2 0)", "termination": "half a plane of O, with O at 0.38 Å beneath it as cut"}, "method": {"name": "r²SCAN on a slab", "program": "dft"}, "notes": ["The cut leaves half of one plane on each side, and a face that ends in a whole plane can have very different values.", "The cut breaks 14.2 K–O (2.82 to 3.00 Å) bonds per nm², for the two new faces together.", "The slab is bare and stoichiometric. A learned potential (PET-OMat) chose its cut and starting positions, from which r²SCAN relaxed it, with its middle held.", "The values leave out spin–orbit coupling.", "The remaining notes are on the crystal's structure and ground state.", "The gap in r²SCAN is typically 20 to 30% too narrow, by our tests.", "With spin–orbit coupling a gap in r²SCAN is usually too narrow, so it needn't be nearer the real one than the gap without."], "caution": "Some of these results are doubtful; see the notes after them.", "values": {"surface_energy_J_per_m2": null, "ionisation_energy_eV": null, "electron_affinity_eV": null}, "structure": {"cell": {"a": 6.295, "c": 15.536}, "sites": [["K", "6a", 0, 0, 0], ["I", "6a", 0, 0, 0.2496], ["O", "18b", 0.047, 0.4632, 0.4711]], "relaxed_in": "r²SCAN", "starting_structure": "a calculated one from the Materials Project", "slab": {"atoms": 60, "thickness_A": 18.9, "surface_cell": {"a": 6.33, "b": 8.92, "gamma": 89.6}}}, "ground_state": {"method": "r²SCAN", "program": "dft", "energy_above_hull_meV_per_atom": 0, "magnetic_order": "none"}, "notes_on_the_results": {"notes": ["Those differ slightly, which adds to the error of any difference between the runs, and can by itself fail a check.", "More than 3.5 Å below the face, neighbouring atoms move 0.5 Å against each other as the slab relaxes, so it may no longer be a piece of this crystal. So its figures are unreliable, and none is given as a value."], "on_the_method": {"known_error": "None applies, since it gives no value."}}, "run_times": {"this_property": ["The learned potential PET-OMat, first guess at the structure, which DFT may not use (10 atoms): 12 s on 4 vCPUs (AMD EPYC).", "The learned potential PET-OMat, screening and relaxations of candidate slabs, 5 runs (at most 128 atoms): from 1.7 min (1 face) to 7.0 min (13 faces) on 16 vCPUs, summing to 17 min.", "r²SCAN single point, 15 runs: from 14 s (40 atoms, 16 k-points, cell with vacuum) to 17 min (100 atoms, 49 k-points, cell with vacuum) on 16 vCPUs (AMD EPYC), summing to 40 min.", "r²SCAN single point, 6 runs: from 14 s (10 atoms, 80 k-points) to 25 s (20 atoms, 40 k-points) on 4 vCPUs (AMD EPYC), summing to 1.8 min.", "r²SCAN relaxation in a fixed cell, 2 runs (6 k-points, cell with vacuum, 6 steps): 25 s (40 atoms) and 30 s (60 atoms) on 16 vCPUs (AMD EPYC).", "r²SCAN single point with band energies (60 atoms, 12 k-points, bands at 20 k-points, cell with vacuum): 86 s on 16 vCPUs (AMD EPYC).", "r²SCAN single point with band energies, 2 runs (10 atoms, bands at 1 k-point): 7 s (50 k-points) and 7 s (3×3×3 k-mesh) on 4 vCPUs (AMD EPYC).", "r²SCAN single point, 2 runs (50 atoms, cell with vacuum): 88 s (16 k-points) and 3.5 min (81 k-points) on 16 vCPUs (AMD EPYC).", "HSE06 single point (10 atoms, 3×3×3 k-mesh): 8 s on 16 vCPUs (AMD EPYC).", "Together these used 17 vCPU-hours.", "These runs were for 6 cuts of its faces together."]}}